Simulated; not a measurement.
{"formula": "MgCdTe2", "space_group": "P3m1", "property": "surface energy and band edges", "of": {"face": "(1 0 -1 0)", "terminations": ["MgTe, with CdTe at 1.32 Å beneath it as cut", "CdTe, with MgTe at 1.32 Å beneath it as cut"]}, "method": {"name": "r²SCAN+rVV10 on a slab, with HSE06 for the band edges that are marked so", "program": "dft", "known_error": "In our tests on ten faces, ionisation energies were on average 0.4 eV off in HSE06 and 0.8 in r²SCAN, and up to 1.1 and 1.7 too low (MgO), and seven faces' affinities 0.3 and 0.4 eV off on average, and up to 0.9 and 1.2; the surface energy is untested."}, "notes": ["The cut breaks 2.9 Cd–Te (2.82 Å) and 2.9 Mg–Te (2.79 Å) bonds per nm², for the two new faces together.", "The slab's two sides differ, so its energy and stress are their means, and any pair of numbers is in the order of the terminations.", "The slab is bare and stoichiometric. A learned potential (PET-OMat) chose its cut and starting positions, from which r²SCAN+rVV10 relaxed it, with its middle held. A reconstruction may have been missed.", "The remaining notes are on the crystal's structure and ground state.", "The gap in r²SCAN+rVV10 is typically 20 to 30% too narrow, by our tests.", "With spin–orbit coupling a gap in r²SCAN+rVV10 is usually too narrow, so it needn't be nearer the real one than the gap without."], "values": {"mean_surface_energy_J_per_m2": 0.38, "ionisation_energy_eV": [5.74, 5.87], "electron_affinity_eV": [3.89, 4.02], "ionisation_energy_hse06_eV": [5.98, 6.08], "electron_affinity_hse06_eV": [3.76, 3.86], "mean_tensile_surface_stress_averaged_over_directions_N_per_m": 0.2, "outer_atoms_move_out_from_slab_middle_A": [{"Mg": -0.68, "Te": 0.28}, {"Cd": -0.7, "Te": 0.18}]}, "structure": {"cell": {"a": 4.584, "c": 7.483}, "sites": [["Mg", "1a", 0, 0, 0], ["Cd", "1b", "1/3", "2/3", 0.4951], ["Te", "1a", 0, 0, 0.6266], ["Te", "1b", "1/3", "2/3", 0.1175]], "relaxed_in": "r²SCAN+rVV10", "starting_structure": "a calculated one from the Alexandria database", "slab": {"atoms": 24, "thickness_A": 23.8, "surface_cell": {"a": 4.58, "b": 7.48, "gamma": 90.0}}}, "ground_state": {"method": "r²SCAN+rVV10", "program": "dft", "energy_above_hull_meV_per_atom": 4, "magnetic_order": "none"}, "notes_on_the_results": {"notes": ["The values leave out spin–orbit coupling, which takes the crystal's gap from 1.85 to 1.60 eV, and can move both band edges."]}, "run_times": {"this_property": ["The learned potential PET-OMat, first guess at the structure, which DFT may not use (4 atoms): 10 s on 4 vCPUs (AMD EPYC).", "The learned potential PET-OMat, screening and relaxations of candidate slabs, 4 runs (at most 128 atoms): from 30 s (1 face) to 2.2 min (12 faces) on 16 vCPUs, summing to 4.1 min.", "r²SCAN+rVV10 relaxation in a fixed cell, 4 runs (cell with vacuum): from 19 s (16 atoms, 12 k-points, 5 steps) to 58 s (40 atoms, 9 k-points, 4 steps) on 16 vCPUs (AMD EPYC), summing to 2.6 min.", "r²SCAN+rVV10 single point, 11 runs: from 19 s (24 atoms, 15 k-points, cell with vacuum) to 3.5 min (48 atoms, 42 k-points, cell with vacuum) on 16 vCPUs (AMD EPYC), summing to 13 min.", "r²SCAN+rVV10 single point, 10 runs: from 9 s (4 atoms, 105 k-points) to 1.9 min (4 atoms, 1,596 k-points) on 4 vCPUs (AMD EPYC), summing to 6.3 min.", "r²SCAN+rVV10 single point with band energies, 2 runs (cell with vacuum): 47 s (24 atoms, 15 k-points, bands at 22 k-points) and 1.7 min (40 atoms, 9 k-points, bands at 20 k-points) on 16 vCPUs (AMD EPYC).", "r²SCAN+rVV10 single point with band energies (4 atoms, 75 k-points, bands at 1 k-point): 6 s on 4 vCPUs (AMD EPYC).", "HSE06 single point with band energies (4 atoms, 75 k-points, bands at 1 k-point): 14 s on 16 vCPUs (AMD EPYC).", "HSE06 single point, 2 runs (cell with vacuum): 3.5 min (16 atoms, 6 k-points) and 14 min (28 atoms, 4 k-points) on 16 vCPUs (AMD EPYC).", "Together these used 11 vCPU-hours.", "These runs were for 5 cuts of its faces together."]}}